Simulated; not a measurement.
{"material": "amorphous LaAlO₃", "defect": "C in place of O", "method": "These results are calculated by density functional theory, in the hybrid HSE06 unless a key names another functional. The film is modelled by 6 periodic cells, with no surface, which were chosen from 8 for a low energy and a wide gap. First the learned potential PET-MAD-S 1.6 quenched them from the melt at about 60 K/ps, with springs to keep hot anions from pairing. r²SCAN then aged each by keeping whichever of over 100 local disturbances lowered it, and r²SCAN+rVV10 relaxed it to zero stress. Plain r²SCAN then relaxed its atoms once more. Each site is a random O atom of a cell. The film only relaxes about the defect, and isn't melted or annealed with it, so an impurity that was there during growth may be bonded otherwise. Our plane-wave PAW DFT code relaxed each charge at fixed volume and spin, first in r²SCAN (500 eV) from distorted starts and from the neighbouring charges' structures, and then in HSE06 (450 eV) from the best of those, at the k-point (¼, ¼, ¼), with Γ too for the band edges. Spin–orbit coupling and zero-point motion are left out. Charged cells have Kumagai and Oba's correction, and vertical levels that of Gake et al., both in our own code, with the film's dielectric constants from perturbation theory in r²SCAN, at Γ in one to three of its cells. A carrier that is trapped away from the defect gets a point charge of its own, even in a neutral cell. With a distant carrier the correction is rough, and can be off by more than the error stated below.", "known_error": "In our tests, mostly on vacancies, H and main-group guests in oxides and nitrides, a site's thermodynamic level in HSE06 moved by 0.05 eV in VASP at the same structures (root mean square), by 0.2 in a cell four times as large, and by 0.2 with 60% more starts, which moved a mean of six sites by 0.1. Most hardly moved, and a few by 1 eV or more. Those starts moved HSE06's vertical levels by 0.4 eV, and formation energies in both HSE06 and r²SCAN by 0.2, apart from two sites in Si₃N₄. Where we compared them, HSE06's gaps of such cells lay from about 1.5 eV under measured ones (SiO₂ and AlN) to about 1 over (Nb₂O₅), so whether a level near an edge is in a real film's gap isn't settled.", "check_against_measurements": "In HSE06, eleven vertical levels in amorphous oxides were 0.9 eV from measured absorption, photoemission and detrapping energies (root mean square), which misses our bar of 0.6, though an absorption also has the attraction that these leave out. The error in a change was 1.2 eV, against 2.1 for predicting none. HSE06's thermodynamic levels in two silicate glasses failed against redox potentials in melts: under 80% of pairs were in order, and changes were worse than predicting none. A melt compensates each charge and these cells don't, and the errors follow the defect's charge, by about 1 eV for each unit.", "definitions": "A level is the Fermi level at which two relaxed charges are equal in energy, whatever barrier lies between them. A vertical level keeps the atoms of its first charge, and has no attraction between electron and hole. Each method's edges are its own highest filled and lowest empty levels of the same cell with nothing added. They can be tail states, and they and the film's own traps can lie on the miscoordinated atoms that a fast quench leaves. U is the level at which a charge gains an electron less that at which it loses one. It is given only at sites where every carrier is on or beside the defect, so its mean needn't be the difference of the mean levels. A carrier counts as spread if under about half of it lies in a sphere of 15 atoms' volume. So small a cell can't hold a shallow, hydrogen-like state. A state with no unpaired electron is spin-restricted. Each method has its own state of each charge, which is the lowest that it found, except that one with a spread carrier has to be 0.7 eV lower to count, and one with a carrier trapped elsewhere 0.5 eV. Charges that weren't tried can be lower, as the film itself can trap further carriers. A bond is any contact within 0.45 Å of the covalent radii's sum that no third atom bridges at over 80°. But two cations, or two anions, that have two N or O neighbours in common count as bonded only if they share a filled orbital near the gap. Formation energies have the Fermi level at the method's own valence edge, and exchange atoms with graphite and O₂ molecules. They leave out what the glass itself gained, where undoing the defect shows a gain.", "charges_tried": ["+2", "+1", "0", "−1", "−2"], "sites": 6, "levels": [{"charges": "+2/+1", "above_valence_edge_in_hse06_ev": {"mean": 2.85, "standard_deviation": 0.32, "sites": 6}, "below_conduction_edge_in_hse06_ev": {"mean": 2.41, "standard_deviation": 0.31, "sites": 6}, "above_valence_edge_by_site_in_hse06_ev": [2.28, 3.09, 3.05, 2.83, 3.14, 2.74], "above_valence_edge_in_r2scan_ev": {"mean": 2.02, "standard_deviation": 0.34, "sites": 6}}, {"charges": "+1/0", "above_valence_edge_in_hse06_ev": {"mean": 3.65, "standard_deviation": 0.47, "sites": 6}, "below_conduction_edge_in_hse06_ev": {"mean": 1.61, "standard_deviation": 0.45, "sites": 6}, "above_valence_edge_by_site_in_hse06_ev": [3.15, 3.7, 4.5, 3.42, 3.4, 3.76], "above_valence_edge_in_r2scan_ev": {"mean": 2.88, "standard_deviation": 0.44, "sites": 6}}, {"charges": "0/−1", "above_valence_edge_in_hse06_ev": {"mean": 3.48, "standard_deviation": 0.57, "sites": 6}, "below_conduction_edge_in_hse06_ev": {"mean": 1.79, "standard_deviation": 0.6, "sites": 6}, "above_valence_edge_by_site_in_hse06_ev": [3.0, 3.56, 3.22, 3.23, 4.58, 3.27], "above_valence_edge_in_r2scan_ev": {"mean": 2.53, "standard_deviation": 0.54, "sites": 6}, "notes_on_hse06": ["At 1 of the 6 sites neither charge is the lowest anywhere in the gap."]}, {"charges": "−1/−2", "above_valence_edge_in_hse06_ev": {"mean": 3.73, "standard_deviation": 0.13, "sites": 6}, "below_conduction_edge_in_hse06_ev": {"mean": 1.54, "standard_deviation": 0.16, "sites": 6}, "above_valence_edge_by_site_in_hse06_ev": [3.56, 3.91, 3.76, 3.58, 3.79, 3.77], "above_valence_edge_in_r2scan_ev": {"mean": 3.01, "standard_deviation": 0.13, "sites": 6}}, {"charges": "+1/−1", "above_valence_edge_in_hse06_ev": {"mean": 3.56, "standard_deviation": 0.34, "sites": 6}, "below_conduction_edge_in_hse06_ev": {"mean": 1.7, "standard_deviation": 0.35, "sites": 6}, "above_valence_edge_by_site_in_hse06_ev": [3.07, 3.63, 3.86, 3.32, 3.99, 3.51], "above_valence_edge_in_r2scan_ev": {"mean": 2.71, "standard_deviation": 0.35, "sites": 6}}, {"charges": "0/−2", "above_valence_edge_in_hse06_ev": {"mean": 3.6, "standard_deviation": 0.32, "sites": 6}, "below_conduction_edge_in_hse06_ev": {"mean": 1.67, "standard_deviation": 0.35, "sites": 6}, "above_valence_edge_by_site_in_hse06_ev": [3.28, 3.73, 3.49, 3.4, 4.18, 3.52], "above_valence_edge_in_r2scan_ev": {"mean": 2.77, "standard_deviation": 0.32, "sites": 6}}, {"charges": "+1/−2", "above_valence_edge_in_hse06_ev": {"mean": 3.62, "standard_deviation": 0.26, "sites": 6}, "below_conduction_edge_in_hse06_ev": {"mean": 1.65, "standard_deviation": 0.28, "sites": 6}, "above_valence_edge_by_site_in_hse06_ev": [3.24, 3.72, 3.82, 3.41, 3.92, 3.6], "above_valence_edge_in_r2scan_ev": {"mean": 2.81, "standard_deviation": 0.27, "sites": 6}}], "vertical_levels": [{"from_charge": "+2", "to_charge": "+1", "above_valence_edge_in_hse06_ev": {"mean": 4.16, "standard_deviation": 0.28, "sites": 5}, "below_conduction_edge_in_hse06_ev": {"mean": 1.1, "standard_deviation": 0.26, "sites": 5}, "above_valence_edge_by_site_in_hse06_ev": [3.76, null, 4.33, 4.3, 4.42, 3.99], "notes_on_hse06": ["At 1 of the 6 sites there is no value, as a carrier lay away from the defect, the orbital nearest the gap wasn't the defect's, the changed state wasn't found on it, or a calculation failed. The mean leaves such sites out."]}, {"from_charge": "+1", "to_charge": "+2", "above_valence_edge_in_hse06_ev": {"mean": 1.57, "standard_deviation": 0.32, "sites": 6}, "below_conduction_edge_in_hse06_ev": {"mean": 3.7, "standard_deviation": 0.33, "sites": 6}, "above_valence_edge_by_site_in_hse06_ev": [1.16, 1.6, 1.93, 1.32, 1.95, 1.46]}, {"from_charge": "+1", "to_charge": "0", "above_valence_edge_in_hse06_ev": {"mean": 4.75, "standard_deviation": 0.21, "sites": 6}, "below_conduction_edge_in_hse06_ev": {"mean": 0.52, "standard_deviation": 0.18, "sites": 6}, "above_valence_edge_by_site_in_hse06_ev": [4.37, 4.83, 4.88, 4.89, 4.66, 4.88]}, {"from_charge": "0", "to_charge": "+1", "above_valence_edge_in_hse06_ev": {"mean": 2.06, "standard_deviation": 0.4, "sites": 6}, "below_conduction_edge_in_hse06_ev": {"mean": 3.21, "standard_deviation": 0.44, "sites": 6}, "above_valence_edge_by_site_in_hse06_ev": [1.87, 2.52, 1.6, 1.72, 2.09, 2.54]}, {"from_charge": "0", "to_charge": "−1", "above_valence_edge_in_hse06_ev": {"mean": 4.2, "sites": 1}, "below_conduction_edge_in_hse06_ev": {"mean": 1.12, "sites": 1}, "above_valence_edge_by_site_in_hse06_ev": [null, null, 4.2, null, null, null], "notes_on_hse06": ["At 5 of the 6 sites there is no value, as a carrier lay away from the defect, the orbital nearest the gap wasn't the defect's, the changed state wasn't found on it, or a calculation failed. The mean leaves such sites out."]}, {"from_charge": "−1", "to_charge": "0", "above_valence_edge_in_hse06_ev": {"mean": 1.91, "standard_deviation": 0.33, "sites": 6}, "below_conduction_edge_in_hse06_ev": {"mean": 3.36, "standard_deviation": 0.37, "sites": 6}, "above_valence_edge_by_site_in_hse06_ev": [1.58, 1.9, 2.22, 1.44, 2.25, 2.05]}, {"from_charge": "−1", "to_charge": "−2", "above_valence_edge_in_hse06_ev": {"mean": 4.73, "standard_deviation": 0.22, "sites": 6}, "below_conduction_edge_in_hse06_ev": {"mean": 0.53, "standard_deviation": 0.26, "sites": 6}, "above_valence_edge_by_site_in_hse06_ev": [4.57, 4.83, 4.68, 4.53, 5.13, 4.67]}, {"from_charge": "−2", "to_charge": "−1", "above_valence_edge_in_hse06_ev": {"mean": 2.76, "standard_deviation": 0.16, "sites": 6}, "below_conduction_edge_in_hse06_ev": {"mean": 2.5, "standard_deviation": 0.18, "sites": 6}, "above_valence_edge_by_site_in_hse06_ev": [2.55, 2.98, 2.78, 2.61, 2.84, 2.81]}], "u_by_charge_in_hse06_ev": {"+1": {"mean": 0.8, "standard_deviation": 0.41, "sites": 6}, "0": {"mean": -0.18, "standard_deviation": 0.8, "sites": 6}, "−1": {"mean": 0.25, "standard_deviation": 0.52, "sites": 6}}, "states_in_hse06": [{"charge": "+2", "sites_by_where_its_carriers_lie": {"on or beside the defect": 6}, "sites_where_it_is_the_lowest_of_the_charges_tried_somewhere_in_the_gap": 6, "sites_by_unpaired_electrons": {"0": 5, "2": 1}, "sites_by_element_with_most_spin": {"C": 1}, "sites_with_a_new_bond_between_anions": {"C–O": 6}, "spin_on_the_added_C_where_the_state_has_unpaired_electrons": {"mean": 1.19, "sites": 1}, "bonds_of_the_added_C": {"La": {"mean_number": 1.8, "mean_length_angstrom": 2.66}, "O": {"mean_number": 1.2, "mean_length_angstrom": 1.33}, "Al": {"mean_number": 0.8, "mean_length_angstrom": 2.04}}, "formation_energy_in_r2scan_ev": {"mean": 3.67, "standard_deviation": 0.91, "sites": 6}}, {"charge": "+1", "sites_by_where_its_carriers_lie": {"on or beside the defect": 6}, "sites_where_it_is_the_lowest_of_the_charges_tried_somewhere_in_the_gap": 6, "sites_by_unpaired_electrons": {"1": 6}, "sites_by_element_with_most_spin": {"C": 6}, "sites_with_a_new_bond_between_anions": {"C–O": 6}, "spin_on_the_added_C_where_the_state_has_unpaired_electrons": {"mean": 0.63, "standard_deviation": 0.04, "sites": 6}, "bonds_of_the_added_C": {"La": {"mean_number": 2.2, "mean_length_angstrom": 2.61}, "O": {"mean_number": 1.0, "mean_length_angstrom": 1.37}, "Al": {"mean_number": 0.8, "mean_length_angstrom": 1.99}}, "formation_energy_in_r2scan_ev": {"mean": 5.7, "standard_deviation": 0.64, "sites": 6}}, {"charge": "0", "sites_by_where_its_carriers_lie": {"on or beside the defect": 6}, "sites_where_it_is_the_lowest_of_the_charges_tried_somewhere_in_the_gap": 1, "sites_by_unpaired_electrons": {"0": 5, "2": 1}, "sites_by_element_with_most_spin": {"C": 1}, "sites_with_a_new_bond_between_anions": {"C–O": 5}, "spin_on_the_added_C_where_the_state_has_unpaired_electrons": {"mean": 1.64, "sites": 1}, "bonds_of_the_added_C": {"La": {"mean_number": 3.0, "mean_length_angstrom": 2.63}, "O": {"mean_number": 0.8, "mean_length_angstrom": 1.5}, "Al": {"mean_number": 0.8, "mean_length_angstrom": 1.99}}, "formation_energy_in_r2scan_ev": {"mean": 8.58, "standard_deviation": 0.36, "sites": 6}}, {"charge": "−1", "sites_by_where_its_carriers_lie": {"on or beside the defect": 6}, "sites_where_it_is_the_lowest_of_the_charges_tried_somewhere_in_the_gap": 4, "sites_by_unpaired_electrons": {"1": 6}, "sites_by_element_with_most_spin": {"C": 6}, "spin_on_the_added_C_where_the_state_has_unpaired_electrons": {"mean": 0.76, "standard_deviation": 0.02, "sites": 6}, "bonds_of_the_added_C": {"La": {"mean_number": 3.3, "mean_length_angstrom": 2.57}, "Al": {"mean_number": 0.8, "mean_length_angstrom": 1.94}}, "formation_energy_in_r2scan_ev": {"mean": 11.11, "standard_deviation": 0.35, "sites": 6}}, {"charge": "−2", "sites_where_it_is_the_lowest_of_the_charges_tried_somewhere_in_the_gap": 6, "sites_by_unpaired_electrons": {"0": 6}, "bonds_of_the_added_C": {"La": {"mean_number": 3.7, "mean_length_angstrom": 2.53}, "Al": {"mean_number": 0.8, "mean_length_angstrom": 1.89}}, "formation_energy_in_r2scan_ev": {"mean": 14.12, "standard_deviation": 0.44, "sites": 6}}], "film": {"cells": 6, "atoms_in_a_cell": {"Al": 21, "La": 21, "O": 63}, "atoms_of_all_its_cells_by_number_of_bonds_in_r2scan": {"Al": {"4": 109, "5": 17}, "La": {"5": 3, "6": 33, "7": 62, "8": 23, "9": 5}, "O": {"3": 127, "4": 239, "5": 12}}, "density_in_r2scan_rvv10_g_per_cm3": 4.96, "static_dielectric_constant_in_r2scan": 16.1, "electronic_dielectric_constant_in_r2scan": 3.51, "gap_in_hse06_ev": 5.27, "gap_in_r2scan_ev": 4.18, "cells_found_to_trap_one_hole_stably_with_nothing_added_in_hse06": "6 of 6", "level_of_that_hole_above_valence_edge_in_hse06_ev": {"mean": 0.91, "standard_deviation": 0.12, "sites": 6}, "cells_found_to_trap_one_electron_stably_with_nothing_added_in_hse06": "6 of 6", "level_of_that_electron_above_valence_edge_in_hse06_ev": {"mean": 4.81, "standard_deviation": 0.15, "sites": 6}}, "run_times": ["a batch of r²SCAN relaxations in our DFT code, 161 runs (105 atoms): 17 to 1,102 s each on 16 vCPUs (AMD EPYC, Intel Xeon).", "a batch of r²SCAN single points in our DFT code, 6 runs (105 atoms): 11 to 14 s each on 16 vCPUs (AMD EPYC).", "a batch of HSE06 relaxations in our DFT code, 46 runs (2 to 105 atoms): 22 to 910 s each on 16 vCPUs (AMD EPYC).", "a batch of HSE06 single points in our DFT code, 12 runs (105 atoms): 31 to 1,712 s each on 16 vCPUs (AMD EPYC)."]}